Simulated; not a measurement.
{"formula": "SrRuRh2Ga4", "space_group": "R-3m", "property": "relaxed structure and formation energy", "method": {"name": "r²SCAN", "program": "dft", "known_error": "On alloys and other crystals with few anions or none in our tests, it missed measured formation enthalpies by 0.05 eV per atom and volumes by 1.5% on average. Its competing phases and elements may have used any of our builds. Put on one zero, their energies agreed within 0.13 meV per atom in nine of ten, but about one magnetic run in fifty ended in another state."}, "notes": ["A learned potential took the relaxation's first steps, and DFT finished it. No distortion of lower symmetry was looked for, except any that an order of spins or orbitals brings, so the crystal may be unstable against one.", "The hull is built from a list of measured and predicted phases of these elements, in the same method. Most of those were relaxed by a learned potential and then loosely by DFT, which in a few left the potential's cell as it was.", "In our tests the cohesive energies of 22 transition metals missed by 0.4 eV per atom on average, and a compound carries its elements' errors in proportion.", "The states at the Fermi level are averaged over about 0.1 eV.", "A label such as Ga1 counts that element's sites, in the structure's order.", "The formation energy is relative to fcc Sr (ferromagnetic in r²SCAN, unlike the real metal; the moments lower that metal by about 8 meV per Sr atom), hcp Ru, fcc Rh and α-Ga.", "Our list of phases has no other structure of this formula, so none was compared."], "structure": {"cell": {"a": 4.197, "c": 27.903}, "sites": [["Sr", "3a", 0, 0, 0], ["Ru", "3b", 0, 0, 0.5], ["Rh", "6c", 0, 0, 0.2323], ["Ga", "6c", 0, 0, 0.135], ["Ga", "6c", 0, 0, 0.4099]], "relaxed_in": "r²SCAN", "before_relaxation": {"source": "a calculated one from the Alexandria database", "space_group": "R-3m", "cell": {"a": 4.244, "c": 27.866}, "sites": [["Sr", "3a", 0, 0, 0], ["Ru", "3b", 0, 0, 0.5], ["Rh", "6c", 0, 0, 0.2332], ["Ga", "6c", 0, 0, 0.1346], ["Ga", "6c", 0, 0, 0.4086]]}}, "values": {"formation_energy_eV_per_atom": -0.593, "energy_above_hull_meV_per_atom": 51, "cohesive_energy_eV_per_atom": 4.38, "band_gap_eV": 0.0, "states_at_fermi_level_per_eV_per_atom": 0.26, "unenhanced_sommerfeld_coefficient_mJ_per_K2_per_mol_of_atoms": 0.61, "density_g_per_cm3": 7.88, "volume_Å3_per_atom": 17.74, "magnetic_order": "none", "dimensions_of_bonding": 3, "is_polar": false, "nearest_neighbours_Å": {"Rh–Ga": 2.52, "Ru–Ga": 2.52, "Sr–Ga": 3.23}, "neighbours": {"Sr": "6 Ga at 3.23 Å and 6 Rh at 3.72 Å", "Ru": "8 Ga (2 at 2.52 and 6 at 2.58 Å) and 6 Rh at 3.04 Å", "Rh": "7 Ga (3 at 2.52, 3 at 2.60 and 1 at 2.72 Å), 3 Ru at 3.04 Å and 3 Sr at 3.72 Å", "Ga1": "3 Ru at 2.58 Å, 4 Rh (3 at 2.60 and 1 at 2.72 Å) and 6 Ga (3 at 2.92 and 3 at 3.00 Å)", "Ga2": "1 Ru at 2.52 Å, 3 Rh at 2.52 Å, 3 Ga at 2.92 Å and 3 Sr at 3.23 Å"}, "lowest_mixture_of_other_formulas": [{"formula": "SrRh2Ga2", "space_group": "Fddd", "share_of_atoms": 0.625, "formation_energy_eV_per_atom": -0.768, "structure_is_from": "the Materials Project"}, {"formula": "RuGa2", "space_group": "Fddd", "share_of_atoms": 0.375, "formation_energy_eV_per_atom": -0.439, "structure_is_from": "the Materials Project"}], "energy_above_that_mixture_meV_per_atom": 51}, "notes_on_the_results": {"notes": ["No lower state came from starting with parallel or opposed spins."]}, "run_times": {"relaxation_and_ground_state": ["The learned potential PET-MAD, first guess at the structure, which DFT may not use (8 atoms): 13 s on 4 vCPUs (AMD EPYC).", "r²SCAN single point, 7 runs (8 atoms): from 9 s (338 k-points, light settings) to 15 s (722 k-points) on 4 vCPUs (AMD EPYC), summing to 82 s.", "r²SCAN single point, 3 runs (16 atoms, spin-polarised, light settings): from 14 s (169 k-points) to 25 s (196 k-points) on 16 vCPUs (AMD EPYC), summing to 54 s.", "r²SCAN relaxation (8 atoms, 338 k-points, 6 steps): 11 s on 16 vCPUs (AMD EPYC).", "r²SCAN single point with band energies (8 atoms, 392 k-points, bands at 180 k-points): 10 s on 16 vCPUs (AMD EPYC).", "Together these used 26 vCPU-minutes."]}}